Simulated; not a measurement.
{"formula": "Bi2Se3", "space_group": "R-3m", "property": "relaxed structure and ground state", "method": {"name": "PBE", "program": "VASP 6.6.1", "in_general": "The crystal is relaxed with density functional theory in VASP, a plane-wave PAW code, using PBE, a GGA functional, with spin. DFT starts from a learned potential's guess (PET-MAD or PET-OMat) where that lies near the starting structure, and from the starting structure too where the guess goes far. A few collinear magnetic orders are tried wherever a moment survives, and the relaxation keeps the starting symmetry unless such an order lowers it. All this is at 0 K, for perfectly ordered crystals, without zero-point energy, spin–orbit coupling, a Hubbard U or long-range dispersion forces. VASP gives the energies, forces and stresses, and our own optimiser moves the atoms and the cell, with the stress corrected for the finite cutoff.", "caveats": ["Spin–orbit coupling, which is left out, may narrow or close this gap. In our tests on 266 insulators with bismuth, pooled over methods from PBE and r²SCAN to hybrids and G₀W₀, it took 0.45 eV off the gap in the median, and up to 1.7."]}, "values": {"volume_Å3_per_atom": 31.92, "density_g_per_cm3": 6.81, "formation_energy_eV_per_atom": -0.387, "band_gap_eV": 0.7, "least_direct_gap_eV": 0.74, "magnetic_order": "none"}, "structure": {"cell": {"a": 4.19, "c": 31.489}, "sites": [["Bi", "6c", 0, 0, 0.3953], ["Se", "3a", 0, 0, 0], ["Se", "6c", 0, 0, 0.2217]], "relaxed_in": "PBE", "starting_structure": "a measured one from the Crystallography Open Database", "before_relaxation": {"space_group": "R-3m", "cell": {"a": 4.143, "c": 28.636}, "sites": [["Bi", "6c", 0, 0, 0.4008], ["Se", "3a", 0, 0, 0], ["Se", "6c", 0, 0, 0.2117]]}}, "measured": ["Measured at an unlisted temperature: a = 4.143 Å and c = 28.636 Å (Nakajima, Journal of Physics and Chemistry of Solids, 1963; COD 9011965). The relaxed volume is 12.5% larger. In the measured cell, the relaxed fractional coordinates put every atom within 0.29 Å of its measured place."], "notes_on_the_results": {"notes": ["Relaxed Bi₂Se₃: space group R-3m, 5 atoms in the primitive cell, 31.92 Å³ per atom, 6.81 g/cm³", "Neighbours: Bi has 6 Se (3 at 2.88 and 3 at 3.11 Å) [BiSe₆ octahedron, angles 85 to 93°]. Se1 has 6 Bi at 3.11 Å. Se2 has 3 Bi at 2.88 Å.", "The strongest bonds, judged by their lengths, form layers, and the shortest contact between those is Se–Se at 4.23 Å.", "Formation energy: −0.387 eV per atom, from rhombohedral Bi (space group R-3m) and trigonal Se (space group P3_121).", "Magnetism: no moments survive from a start with parallel spins.", "Band gap (PBE): 0.70 eV, indirect, from a point near k = (0, 0.17, 1.36) to Γ. The least direct gap is 0.74 eV, at Γ. Spin–orbit coupling, which is left out, may narrow or close this gap. In our tests on 266 insulators with bismuth, pooled over methods from PBE and r²SCAN to hybrids and G₀W₀, it took 0.45 eV off the gap in the median, and up to 1.7. Here k is in the reciprocal axes of the conventional cell."]}, "run_times": {"this_calculation": ["VASP, PBE single point (5 atoms, 49 k-points, spin-polarised, light settings): 14 s on 16 vCPUs (AMD EPYC).", "The learned potential PET-OMat, finite-difference Hessian to precondition DFT's relaxation, 3 runs (5 atoms): 8 to 15 s each on 4 vCPUs, summing to 32 s.", "VASP, PBE relaxation, 3 runs (5 atoms): from 51 s (100 k-points, 3 steps) to 95 s (100 k-points, 6 steps) on 16 vCPUs, summing to 3.4 min.", "VASP, PBE single point with band energies (5 atoms, 144 k-points, bands at 124 k-points): 62 s on 16 vCPUs (AMD EPYC).", "Together these used 77 vCPU-minutes."]}}